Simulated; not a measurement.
{"formula": "RbTlF4", "space_group": "Pbcm", "property": "second-order optical susceptibility", "method": {"name": "the symmetry of the structure as r²SCAN relaxed it, within 0.03 Å", "program": "dft", "known_error": "It is exact for that structure, but the relaxation can lose a weak distortion, and can't find one that the starting structure's symmetry forbids."}, "notes": ["The values leave out spin–orbit coupling.", "The remaining notes are on the crystal's structure and ground state.", "The crystal's relaxation began in space group Pca2_1 with 24 atoms in the primitive cell, and ended within 0.03 Å of the higher symmetry of space group Pbcm.", "The gap of a halide in r²SCAN is typically 25 to 35% too narrow, by our tests."], "caution": "The crystal's structure or ground state is in some doubt; see the notes after the results.", "structure": {"cell": {"a": 6.226, "b": 8.295, "c": 8.429}, "sites": [["Rb", "4d", 0.4841, 0.1892, 0.25], ["Tl", "4a", 0, 0, 0], ["F", "4c", 0.1417, 0.25, 0], ["F", "4d", 0.1132, 0.5258, 0.25], ["F", "8e", 0.3017, 0.5772, 0.5671]], "relaxed_in": "r²SCAN", "starting_structure": "a calculated one from the Materials Project"}, "values": {"powder_d_pm_per_V": 0.0, "largest_d_with_pump_and_harmonic_polarised_alike_pm_per_V": 0.0}, "ground_state": {"method": "r²SCAN", "program": "dft", "energy_above_hull_meV_per_atom": 0, "magnetic_order": "none"}, "notes_on_the_results": {"notes": ["It is zero, since the crystal has an inversion centre.", "The remaining notes are on the crystal's structure and ground state.", "Learned potentials relaxed some other structures of this formula and put them higher, and DFT didn't calculate them, so one may still be lower."]}}